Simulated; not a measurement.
{"formula": "RbTiO(PO4)", "space_group": "Pna2_1", "property": "point defect", "of": {"defect": "Ga on Ti's site", "site": ["Ti", "4a", 0.2466, 0.7622, 0.817]}, "method": {"name": "r²SCAN supercell at one k-point, searched from several starting structures in PBEsol, corrected for its size, and set against HSE06's band edges", "program": "VASP 6.6.1, with our DFT code for the band edges and the permittivity, and pydefect 0.10.1 for the correction", "known_error": "Twenty-four acceptors' levels were 0.26 eV from measured ones on average, and mostly too deep; formation energies were 0.5 eV off for Schottky and Frenkel pairs, nearly all in halides, and a like calculation of neutral oxygen vacancies was 0.8 eV off."}, "notes": ["Charges from +1 to −1 were calculated, in a supercell of 128 atoms whose images lie 12.4 Å apart. There, at one mean-value k-point, away from Γ, VASP relaxed twelve defect structures with PBEsol, and then, with r²SCAN, the best at each charge that the defect held. A relaxation stops, often at its first step in the second functional, once it is predicted to gain under 4 meV more in the first or 8 meV in the second, and that gain is counted. One that runs out of steps may have up to 50 meV left. The size correction (after Kumagai and Oba) uses a static permittivity of 13 to 28 by axis. Of two sites it is on the one that is lowest at a charge of −1, by 0.20 eV in PBEsol. Its other charges were started only there, and on another site its levels may differ.", "The remaining notes are on the crystal's structure and ground state.", "In a wide-gap oxide of Ti, V, Nb, Ta, Mo or W, the gap in r²SCAN is typically 0 to 15% below the measured edge of absorption, by our tests."], "caution": "Some of these results are doubtful; see the notes after them.", "values": {"host_band_gap_eV": 4.79, "stable_charges": [1, 0, -1], "transition_levels": [{"charges": "+1/0", "above_valence_band_eV": 0.91, "below_conduction_band_eV": 3.88}, {"charges": "0/-1", "above_valence_band_eV": 1.3, "below_conduction_band_eV": 3.49}], "formation_energy_with_fermi_level_at_valence_band_top_eV": {"+1": 0.54, "0": 1.45, "-1": 2.75}, "formation_energy_with_fermi_level_in_mid_gap_eV": 0.35, "growth_for_these_energies": {"favours_the_defect": "most", "chemical_potentials_from_elements_at_0_K_eV": {"Ga": -3.57, "Ti": -8.08}, "in_equilibrium_with": ["O₂ gas at 1000 K and 1 bar", "solid Ga₂O₃ from the Materials Project", "solid Rb₃Ga₂(PO₄)₃ (structure by analogy)"]}, "unpaired_electrons": {"+1": 0, "0": 1, "-1": 0}, "capture_of_a_carrier": {"charge_before": 0, "captures": "electron", "zero_phonon_line_eV": 3.49, "relaxation_energy_eV": 1.65, "mean_phonon_energy_meV": 68, "huang_rhys_factor": 24.2, "classical_barrier_to_nonradiative_capture_eV": 0.51, "emission_peak_if_radiative_eV": 1.84, "emission_width_at_300_K_eV": 0.85}}, "structure": {"cell": {"a": 12.981, "b": 6.525, "c": 10.551}, "sites": [["Rb", "4a", 0.1064, 0.1912, 0], ["Rb", "4a", 0.1165, 0.7828, 0.2487], ["Ti", "4a", 0.1287, 0.4986, 0.5675], ["Ti", "4a", 0.2466, 0.7622, 0.817], ["P", "4a", 0.0004, 0.3351, 0.3123], ["P", "4a", 0.1799, 0.0029, 0.5602], ["O", "4a", 0.0138, 0.4804, 0.4244], ["O", "4a", 0.0139, 0.5388, 0.6894], ["O", "4a", 0.095, 0.8035, 0.8337], ["O", "4a", 0.0978, 0.203, 0.292], ["O", "4a", 0.1133, 0.1922, 0.5887], ["O", "4a", 0.1141, 0.8136, 0.5301], ["O", "4a", 0.2208, 0.4589, 0.4306], ["O", "4a", 0.2227, 0.5511, 0.6837], ["O", "4a", 0.249, 0.4596, 0.1742], ["O", "4a", 0.2488, 0.5438, 0.9449]], "relaxed_in": "r²SCAN", "starting_structure": "a measured one from the Crystallography Open Database"}, "ground_state": {"method": "r²SCAN", "program": "our DFT code", "energy_above_hull_meV_per_atom": 0, "magnetic_order": "none"}, "notes_on_the_results": {"notes": ["Aligned by the mean electrostatic potential, HSE06's valence-band top lies 0.77 eV below r²SCAN's, and its conduction-band bottom 0.50 eV above r²SCAN's, whose gap is 3.52 eV with the supercell's settings. Unless it is said below, a deep level stays put while those edges move, so its depth changes by that edge's shift.", "At a charge of −1, it has 6 O at 1.88 to 2.12 Å, where Ti had 6 O at 1.81 to 2.07 Å. At a charge of 0, with one unpaired electron and 70% of the atoms' spin on one O, it has 6 O at 1.90 to 2.08 Å, where Ti had 6 O at 1.81 to 2.07 Å. At a charge of +1, it has 6 O at 1.83 to 2.18 Å, where Ti had 6 O at 1.81 to 2.07 Å, and lies 0.3 Å off the site, and one O atom has moved 0.8 Å off its site, and two O have formed a bond of 1.51 Å.", "At a charge of 0 the defect can capture an electron from the conduction-band bottom, which frees 3.49 eV. The atoms then move, by 2.9 amu^½ Å in mass-weighted distance, and give 1.65 eV to phonons, so the emission peaks at 1.84 eV. Of that relaxation, 0.37 eV is the correction for the cell's size, mostly for the ions' polarisation beyond it. The motion and its forces are only those within the cell. By the forces that set off that motion, the phonons' mean energy is 68 meV, and so the Huang–Rhys factor is 24. That makes the band 0.79 eV wide at half its height in the cold, and 0.85 eV at 300 K. The two states' parabolas cross 0.51 eV up, which is the classical barrier to capture without light. Any error in HSE06's gap passes into these energies. Stiff modes rule the phonons' mean energy, so the Huang–Rhys factor is a lower bound. The electron is taken from its band's edge, though by this method it first traps itself in this crystal, by 0.80 eV, which would lower the zero-phonon line by as much. In our tests in GaN, this method's emission peaks were 0.15 to 0.9 eV too low.", "O₂ is taken as no richer than at 1000 K and 1 bar, and all else is at 0 K. With the Fermi level less than 2.04 eV below the conduction-band bottom its energy is below zero, so it would form until it had pushed the Fermi level back.", "By this method, the last hole at a charge of +1 is bound hardly more deeply, if at all, than one that traps itself in the perfect crystal, which gains 0.91 eV with its self-interaction avoided. So it may belong or pass to the host, and that charge may not be stable. This Ga has no valence electron left to give once the defect's charge is −1, so at +1 the further holes are on the host's atoms. Only the nearest neighbours are listed, so longer bonds may be left out. In such a compound of Ti, HSE06's gap may be too wide as well as too narrow, and the levels' depths err with it. The edges' error also passes into the formation energies of charged states, and of those with a shallow or localised carrier."]}, "run_times": {"this_property": ["Our DFT code, r²SCAN single point (64 atoms, 12 k-points): 22 s on 4 vCPUs (AMD EPYC).", "Our DFT code, HSE06 single point (64 atoms, 8 k-points): 4.4 min on 32 vCPUs (Intel Xeon).", "Our DFT code, r²SCAN single point with band energies (64 atoms, 45 k-points, bands at 4 k-points): 23 s on 16 vCPUs (AMD EPYC).", "Our DFT code, r²SCAN DFPT Γ-point phonons, permittivity and Born charges with their ground state (64 atoms, 12 k-points, further k-points of its own for the field's response): 13 min on 16 vCPUs (Intel Xeon).", "pydefect, finite-size charge corrections, 13 runs: 2 to 5 s each on 4 vCPUs, summing to 35 s.", "Its runs, timed or not, include those on the perfect crystal, and any on an element, but not those behind its hull of competing phases."]}}